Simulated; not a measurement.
{"formula": "Hf6FeGe2", "space_group": "P-62m", "property": "orbital make-up of the electronic states", "method": {"name": "r²SCAN, with Löwdin's projections of the states", "program": "our DFT code", "known_error": "In our tests on 61 crystals, our DFT code and VASP agreed within 0.05 eV on a centre and 1 point on a share nine times in ten, but another choice of orbitals often changes a share by 10 to 60% of itself, and typically moves a centre by 0.1 eV, or by 0.3 for an early metal's d and 0.7 for a metal's p."}, "notes": ["Our DFT code projects the states on free atoms' orbitals, made orthogonal by Löwdin's method, and our own script averages over energy, so counts and shares are approximate.", "A shell's centre is the mean energy of the middle 80% of its filled states, over all its element's atoms, and its marks are the means around their 10% and 90% points. Its count includes its share of the bonds, so a formally empty shell has one too.", "Energies are from the Fermi level, and states are counted down to −12 eV, or −17 for Hf 5d, Ge 4s and Ge 4p. A shell may have gaps between its marks, so its centre is a mean and needn't be a level. Weight in a distant band can pull a mark far out, and the centre too.", "Densities of states are of both spins, and are converged to about 5%, except beside narrow peaks and in dips. Those at the Fermi level are averaged over about 0.1 eV, so beside a steep edge they take in its tail.", "The rest of the states lies in shells that aren't named, such as most elements' outer s, or in no orbital, as between the atoms. Most metals' empty p shells aren't projected on, so their neighbours' counts and shares take in part of that weight.", "These states are calculated without spin–orbit coupling, which would split Hf 5d.", "The remaining notes are on the crystal's structure and ground state.", "r²SCAN puts the magnetic metals Cr, Fe and Co too low in energy beside many of their compounds, so one that has been made can seem unstable, most of all where that element is among its competing phases.", "r²SCAN can give a metal moments that are too large, or that the real one lacks, and can choose the wrong order."], "values": {"filled_shells": {"Hf 5d": {"electrons_per_atom": 3.1, "centre_eV": -1.87, "lower_mark_eV": -4.9, "upper_mark_eV": -0.3}, "Fe 3d": {"electrons_per_atom": 6.8, "centre_eV": -2.44, "lower_mark_eV": -3.5, "upper_mark_eV": -0.9}, "Ge 4s": {"electrons_per_atom": 1.3, "centre_eV": -9.05, "lower_mark_eV": -10.0, "upper_mark_eV": -5.8}, "Ge 4p": {"electrons_per_atom": 3.1, "centre_eV": -2.95, "lower_mark_eV": -5.0, "upper_mark_eV": -1.0}}, "states_at_the_fermi_level_per_eV_per_atom": 0.79, "mean_states_per_eV_per_atom_in_ranges_from_the_fermi_level": {"−1.5 to 0 eV": 0.89, "−0.3 to 0 eV": 0.63, "0 to 0.3 eV": 0.83, "0 to 1.5 eV": 0.6}, "shares_at_the_fermi_level_percent": {"Hf 5d": 74, "Fe 3d": 14, "Ge 4p": 4, "the rest": 8}, "states_at_the_fermi_level_per_eV_per_atom_of_its_element": {"Hf 5d": 0.88, "Fe 3d": 0.97, "Ge 4s": 0.01, "Ge 4p": 0.14}}, "structure": {"cell": {"a": 7.398, "c": 3.627}, "sites": [["Hf", "3f", 0.4061, 0, 0], ["Hf", "3g", 0.7519, 0, 0.5], ["Fe", "1a", 0, 0, 0], ["Ge", "2d", "1/3", "2/3", 0.5]], "relaxed_in": "r²SCAN", "starting_structure": "a calculated one from the Alexandria database"}, "ground_state": {"method": "r²SCAN", "program": "our DFT code", "energy_above_hull_meV_per_atom": 66, "magnetic_order": "ferromagnetic"}, "notes_on_the_results": {"notes": ["Within 1.5 eV of the Fermi level the density of states, per eV and atom and averaged over about 0.1 eV, is highest (1.28) at the lower end of that range. Within 1.5 eV of the Fermi level it is lowest (0.39) at +1.20 eV."]}, "run_times": {"this_property": ["Our DFT code, r²SCAN single point with density of states, 2 runs (9 atoms, 1,800-point k-mesh for the density of states, spin-polarised): 1.9 min (360 k-points) and 2.7 min (1,215 k-points) on 16 vCPUs (AMD EPYC)."]}}